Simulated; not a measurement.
{"defect": "a vacancy of O", "passivant": "2 Al in place of 2 Hf beside it", "place": "1.1 Å into the amorphous HfO₂ from interface 1, monolayer MoS₂ under amorphous HfO₂", "stack": "amorphous HfO₂ on monolayer MoS₂", "series": ["the passivants of one O vacancy (at O160, a vacancy of O) in a stack of amorphous HfO₂ on monolayer MoS₂, by the passivant"], "model": "The clean cell has 198 atoms and is 12.7 × 11.0 Å in the plane. It repeats 6 Å of monolayer MoS₂ and 13 Å of amorphous HfO₂, with no vacuum. The periodic stack alternates unstrained monolayer MoS₂ with amorphous HfO₂, whose outermost O atoms are 11 Å apart, across van der Waals gaps. One S atom has a weak bond of 2.9 Å to an exposed Hf. The oxide's faces have 2.9 hydroxyl groups per nm². The oxide was melted and quenched alone, between flat walls, on the learned potential NEP89, and then annealed on the learned potential PET-MAD, while a restraint kept the film from polarising along the normal. This one was chosen from 8 that r²SCAN+rVV10 relaxed, by their energies, gaps, built-in fields and odd coordinations. r²SCAN+rVV10 aged it by keeping whichever of 252 local disturbances lowered it without ordering the glass further, and relaxed its atoms and its period. It is one model of many possible local structures.", "method": "Plane-wave PAW DFT in our DFT code, with waves that fade out about a cutoff of 510 eV and end at 561, the one k-point (¼, ¼, ¼) and 0.01 eV of Gaussian smearing. The meta-GGA r²SCAN and the screened hybrid HSE06 each relaxed all the atoms, at a fixed lattice. In this stack r²SCAN has rVV10 and HSE06 has D3(BJ), and the others have no dispersion. In the model that corrects for periodic images, the sheet has its bulk crystal's permittivities over one layer's spacing, and a further 0.6 Å of vacuum, with smoothed edges, parts it from the insulator on each side. That width was fitted to the far atoms' potentials in 58 charged states of such stacks with glasses, and in five with h-BN. The learned potential PET-MAD, which knows no charge, relaxed 58 starts of the bare defect and 143 with the passivant, and proposed their forms. Rough neutral single points, and then the relaxed states' orbitals, suggested which charges could be stable with the Fermi level between about -0.8 and 3.7 eV on HSE06's scale below. No charge past ±4 was tried, nor past ±2 in a cell that differs from the clean one only by an O atom or an added H. r²SCAN relaxed the likeliest forms, and any that were built by rule, with the charge +2, +1 or 0 when bare and 0 or −2 with the passivant. In each charge that the bare defect or the passivated one held, it also relaxed any new form among the lowest two that another learned potential found from those forms and 32 or more distortions. For the bare and the passivated defect that search had two rounds, whose starts and forms are counted together, repeats included. The second had more and other distortions, and handed up to twice as many forms to r²SCAN. HSE06 relaxed the lowest of them, and further starts. Each charge's lowest state was then solved again with a free spin and a search for lower electronic states. A charge counts only if it stays at the defect, and its periodic images are removed by this study's own solution of Komsa and Pasquarello's model for layered dielectrics. The single points are only of the charges that HSE06 holds. So small a cell can't show a shallow level. A layer's band edges are calculated apart, in the same functional on a k-mesh, and lined up by the potential at its inner atoms. They are the bulk material's, and lack a thin layer's confinement, though a monolayer's are those of the lone sheet. A crystal's have r²SCAN's shift from spin–orbit coupling, which nothing else has, and a glass's lie in the tails of its bands. No energy has vibrations or temperature.", "known_errors": "Against 10 measured activation energies of H₂'s reaction with dangling bonds and of the H's loss, with zero-point terms, HSE06 was 0.35 eV off on average (16% of their size). That missed our marks, but beat predicting no change between like cases. The others' mean misses were: HISS 0.36 eV (17%), r²SCAN 0.39 eV (18%). At the Si and Ge of a channel, its barriers counted from H₂ in the gas were on average 0.33 eV too low (21%), and its energies to free an H atom 0.48 eV too high (18%). Some of the measured barriers count from H₂ dissolved in the oxide, which could move that first error by 0.1 eV (6%) either way. Those are all in Si, SiGe, SiC or SiO₂, and no other material's, passivant's or step's energy was checked. r²SCAN's anharmonic X–H stretches were on average 2.6% from 12 measured ones, some of them on free surfaces. That failed our check, as it did no better between like cases than predicting no change. Against 10 measured levels of dangling bonds at Si and SiC under SiO₂, HSE06 was 0.58 eV off on average (28% of the gap). That failed our check, as it did no better between like cases than predicting no change. On Si its +1/0 levels were on average 0.31 eV too low (28%), and its 0/−1 levels 0.13 eV too high (12%). On SiC those of a C adatom over a second-layer C, which may not be the measured centre, were 2.01 eV too high (62%). Against 46 measured levels of main-group defects in bulk crystals, placed in the middle of such stacks' channels, HSE06 gave a value for 43, and was 0.13 eV off on average (7% of the gap). That missed our marks, but beat predicting no change between like cases. Against 24 measured levels of transition metals placed likewise, HSE06 was 0.18 eV off on average (13% of the gap). That passed our check. Against 9 measured levels in insulators, which are less surely assigned, HSE06 gave a value for 7, and was 0.54 eV off on average (8% of the insulator's calculated gap), mostly too low. That missed our marks, but beat predicting no change between like cases. Against 36 measured valence offsets at insulators, HSE06 was 0.73 eV off on average (36% of their size), mostly too low. That missed our marks, but beat predicting no change between like cases. HSE06's isotropic hyperfine couplings were a median of 22% from 9 measured ones. That missed our marks, but beat predicting no change between like cases. A 4×4 k-mesh moved r²SCAN's formation energies of seven defects by up to 0.03 eV (about 1%) in a stack on Si that is 12 Å wide, and a Si vacancy's by 0.18 eV (about 5%) in one of 11 Å. The search for forms had one round unless the method says two, and it can miss a lower one, above all in a glass. After one round, a harder search put some charge over 0.1 eV lower in r²SCAN in 18 of 70 random defects, by 0.55 eV on average (19% of those formation energies) and up to 1.3. After two, a third round did so in 8 of 50 others, by 0.47 eV on average (23% of those formation energies) and up to 1.0. A state with fewer than two unpaired electrons had our DFT code's light search for lower electronic states, and its standard one lowered none of 180 such states. In 139 defects, VASP's r²SCAN levels on the same structures differed by 0.02 eV on average (0.8% of the first layer's HSE06 gap). In 73 cases drawn at random, a wider search from another seed found a passivated form over 0.1 eV lower in r²SCAN for 21, by up to 3.44 eV (74% of its binding energy). In 69 cases, VASP's r²SCAN binding energy on the same structures differed by 0.03 eV on average (0.5%).", "notes": ["Where a charge has rebonded, that goes into its binding and reaction energies too.", "Bare: In HSE06's charge +2 every held start rebonded, so that the defect left the site at which it was made, or spread into the glass. A level to a charge that stayed includes that rearrangement, which needn't be undone when the carrier returns.", "Bare: In HSE06's charge 0 a neighbouring S has moved into the vacant site and left its own, which makes another defect. So a level between such a charge and another joins two different defects.", "Bare: In HSE06's charge 0 the whole sheet has slid along the film, as only so small a cell allows. That is in its energy.", "Bare: No vacancy was annealed. An ionic glass can close up around an ionised one, so charge +2 may reach lower forms, which would raise its levels. In two bulk cells of amorphous IGZO, anneals gained 0.5 to 0.9 eV, though much of that may have been the glass's own ageing.", "Bare: The defect may have further levels in its own layer's wider gap, since a charge whose orbital lies in the bands of monolayer MoS₂ can't be kept on it here.", "Bare: At a level outside the gap of monolayer MoS₂, one of the two charges would in time give its carrier to those bands. It stays at the defect here, since this thin cell's gap is wider or its own atoms hold it.", "With the passivant: In HSE06's charge 0 the whole sheet has slid along the film, as only so small a cell allows. That is in its energy.", "With the passivant: Other charges were tried only in r²SCAN, which gave none that HSE06 took up. This cell can't show a shallow level.", "With the passivant: The defect may have further levels in its own layer's wider gap, since a charge whose orbital lies in the bands of monolayer MoS₂ can't be kept on it here.", "Bare: In HSE06's charge 0 the atoms that have moved or rebonded reach nearly or right across the cell, so that form may need its own periodic images. "], "conventions": "Edges, levels and orbitals count from each functional's own valence edge of monolayer MoS₂, where that layer comes nearest to the bare defect. A built-in field makes that edge vary with depth, which moves any energy that changes the charge. A binding energy is what it takes to remove the passivant, and a reaction energy is negative where passivation gives energy off. A solid element has its r²SCAN structure, a dense k-mesh, and no spin unless it's Cr, Mn, Fe, Co or Ni. A hybrid's energy for a metal is a doubtful zero, as the program often warned there of an unstable state, and its search lowered Co and Ni by 0.1 to 0.3 eV an atom. An energy at an edge or at mid-gap has the Fermi level there in monolayer MoS₂, and each defect in its lowest held charge. Atoms keep their numbers in the clean stack, added ones follow those, and z runs across the layers. Each near atom is at its periodic image nearest the defect, so a bond may cross the cell's edge. An IAO charge is an atom's charge in our DFT code's intrinsic atomic orbitals.", "band_edges_eV": {"HSE06": {"monolayer MoS₂": {"valence": 0.0, "conduction": 2.12}, "amorphous HfO₂": {"valence": -0.83, "conduction": 4.73}}, "HISS": {"monolayer MoS₂": {"valence": 0.0, "conduction": 2.14}, "amorphous HfO₂": {"valence": -1.26, "conduction": 5.1}}, "TASK": {"monolayer MoS₂": {"valence": 0.0, "conduction": 1.76}, "amorphous HfO₂": {"valence": -0.36, "conduction": 4.95}}, "r²SCAN": {"monolayer MoS₂": {"valence": 0.0, "conduction": 1.73}, "amorphous HfO₂": {"valence": -0.42, "conduction": 3.99}}}, "reaction_energy_at_mid-gap_eV": {"exchanging atoms with fcc Al and hcp Hf": {"HSE06": 5.93, "HISS": 6.0, "r²SCAN": 5.55}}, "effect on the gap of monolayer MoS₂": {"bare, it has the charge +2 across the gap, as a fixed charge or an ionised donor; with the passivant, it is neutral across the gap": ["HSE06", "HISS", "r²SCAN"]}, "lowest_held_charges_as_the_Fermi_level_rises_through_that_gap": {"bare": {"HSE06": ["+2"], "HISS": ["+2"], "TASK": ["+2"], "r²SCAN": ["+2"]}, "passivated": {"HSE06": ["0"], "HISS": ["0"], "r²SCAN": ["0"]}}, "charge_transition_levels_eV": {"bare": {"+2/0": {"HSE06": 3.26, "TASK": 2.93, "r²SCAN": 2.67}}, "passivated": "No deep level was found."}, "agreement_of_the_functionals": {"all_give_the_reaction_with_the_elements_one_sign": true, "all_give_one_effect_on_the_gap": true}, "bare_at_mid-gap_in_HSE06": [{"charge": "+2", "net_spin_moment_mu_B": 0, "atoms": [{"atom": "Hf69", "bonds_angstrom": {"O129": 1.959, "O190": 2.096, "O95": 2.114, "O124": 2.138, "O178": 2.187, "O166": 2.296}, "iao_charge": 1.61, "iao_charge_in_the_clean_stack": 1.56}, {"atom": "Hf75", "bonds_angstrom": {"O128": 1.949, "O166": 2.024, "O143": 2.033, "O95": 2.09, "O139": 2.105, "O132": 2.694}, "iao_charge": 1.52, "iao_charge_in_the_clean_stack": 1.46}, {"atom": "Hf52", "bonds_angstrom": {"O186": 2.05, "O174": 2.057, "O108": 2.079, "O168": 2.123, "O143": 2.133, "O159": 2.182}, "iao_charge": 1.58, "iao_charge_in_the_clean_stack": 1.61}, {"atom": "O95", "bonds_angstrom": {"Hf75": 2.09, "Hf69": 2.114, "Hf77": 2.18}, "bond_angles_degrees": [102.2, 107.4, 144.3], "iao_charge": -0.8, "iao_charge_in_the_clean_stack": -0.81}, {"atom": "Hf74", "bonds_angstrom": {"O99": 1.935, "O139": 1.972, "O144": 2.049, "O162": 2.068, "O98": 2.107}, "iao_charge": 1.55, "iao_charge_in_the_clean_stack": 1.54}, {"atom": "O143", "bonds_angstrom": {"Hf75": 2.033, "Hf67": 2.112, "Hf52": 2.133}, "bond_angles_degrees": [101.4, 121.4, 137.1], "iao_charge": -0.79, "iao_charge_in_the_clean_stack": -0.79}], "distances_across_the_defect_angstrom": {"Hf69–Hf75": 3.39}, "new_bonds_angstrom": {"Hf52–O143": 2.13, "Hf69–O95": 2.11, "Hf75–O132": 2.69}, "broken_bonds_angstrom": {"Hf52–O95": 3.86, "Hf74–O143": 3.5}, "largest_move_of_a_host_atom_angstrom": {"within 5 Å": 1.63, "beyond": 0.58}, "included_correction_for_periodic_images_eV": 0.22}], "passivated_in_HSE06": [{"charge": "0", "net_spin_moment_mu_B": 0, "atoms": [{"atom": "Al199", "bonds_angstrom": {"O95": 1.777, "O124": 1.778, "O129": 1.787, "O178": 1.867}, "bond_angles_degrees": [83.5, 92.5, 100.9, 104.7, 129.7, 153.2], "iao_charge": 1.29}, {"atom": "Al200", "bonds_angstrom": {"O128": 1.779, "O95": 1.811, "O166": 1.845, "O143": 1.91, "O139": 1.948}, "iao_charge": 1.17}, {"atom": "S30", "bonds_angstrom": {"Mo29": 2.384, "Mo41": 2.391, "Mo1": 2.395}, "bond_angles_degrees": [83.0, 83.0, 83.4], "iao_charge": -0.18, "iao_charge_in_the_clean_stack": -0.22}, {"atom": "Hf70", "bonds_angstrom": {"O127": 1.902, "O128": 1.935, "O126": 2.025, "O166": 2.16, "O137": 2.232}, "iao_charge": 1.54, "iao_charge_in_the_clean_stack": 1.49}, {"atom": "Hf52", "bonds_angstrom": {"O174": 1.996, "O108": 2.056, "O186": 2.082, "O168": 2.113, "O159": 2.143, "O143": 2.528}, "iao_charge": 1.6, "iao_charge_in_the_clean_stack": 1.61}, {"atom": "O95", "bonds_angstrom": {"Al199": 1.777, "Al200": 1.811, "Hf77": 2.318}, "bond_angles_degrees": [96.6, 127.7, 135.7], "iao_charge": -0.93, "iao_charge_in_the_clean_stack": -0.81}, {"atom": "O155", "bonds_angstrom": {"H191": 0.961, "Hf53": 2.202, "Hf59": 2.252}, "bond_angles_degrees": [101.6, 111.8, 122.4], "iao_charge": -0.82, "iao_charge_in_the_clean_stack": -0.85}], "new_bonds_angstrom": {"Hf52–O143": 2.53, "Hf70–O166": 2.16, "O95–Al199": 1.78, "O95–Al200": 1.81, "O124–Al199": 1.78, "O128–Al200": 1.78, "O129–Al199": 1.79, "O139–Al200": 1.95, "O143–Al200": 1.91, "O166–Al200": 1.84, "O178–Al199": 1.87}, "broken_bonds_angstrom": {"S30–Hf70": 3.4, "Hf52–O95": 3.46, "Hf70–O155": 3.25}, "largest_move_of_a_host_atom_angstrom": {"within 5 Å": 1.28, "beyond": 0.74}, "included_correction_for_periodic_images_eV": -0.01, "near_atoms_angstrom": {"O95": [0.44, 0.54, 0.34], "Al200": [-1.33, 0.93, 0.37], "Al199": [1.21, -1.05, 0.57], "O166": [-1.96, -0.61, 1.16], "O129": [0.57, -1.49, 2.18], "O139": [-0.8, 2.62, -0.45], "O128": [-2.61, 0.7, -0.84], "Hf77": [1.19, 2.71, 0.01], "O124": [2.89, -0.82, 0.04], "O178": [1.53, -2.83, 0.12], "O143": [-1.61, 2.07, 1.87], "Hf83": [-1.43, -1.44, 2.9], "O183": [2.97, 1.91, -0.41], "S2": [-0.64, -0.31, -3.52], "Hf70": [-3.63, -0.81, -0.2], "O127": [-2.94, -2.42, -0.94], "O168": [1.24, 3.22, 1.98], "O108": [-0.7, 0.31, 3.93], "Hf52": [0.35, 2.01, 3.47], "O110": [3.49, 0.55, 2.33], "Hf74": [-2.29, 3.63, 0.48], "Hf53": [4.27, 0.71, 0.49], "Hf73": [3.52, -2.75, 0.65], "O105": [3.22, -2.34, 2.54], "O132": [-4.03, 1.19, 2.5], "O126": [-4.51, -1.4, 1.53], "O99": [-4.08, 2.84, 0.36], "S30": [-3.8, -0.32, -3.56], "O159": [2.36, 2.13, 4.2], "O174": [-0.99, 3.43, 3.88], "Mo1": [-2.2, -1.22, -5.1], "O137": [-5.53, -1.88, -0.66], "O186": [0.26, 2.03, 5.55], "Hf59": [-5.59, 2.38, 1.54], "H191": [-6.07, 1.34, -0.97], "O155": [-6.32, 1.01, -0.1], "Mo41": [-3.79, 1.52, -5.08], "Mo29": [-5.38, -1.21, -5.1]}}], "higher_forms_with_the_passivant": {"charge 0": {"r²SCAN": [{"eV_higher": 0.03, "net_spin_moment_mu_B": 0, "new_bonds_angstrom": {"Hf70–O166": 2.18, "O95–Al199": 1.79, "O95–Al200": 1.97, "O110–Al199": 1.9, "O124–Al199": 1.75, "O128–Al200": 1.81, "O129–Al199": 1.76, "O139–Al200": 1.9, "O143–Al200": 1.84, "O166–Al200": 1.8}, "broken_bonds_angstrom": {"S30–Hf70": 3.41, "Hf70–O155": 3.34}}, {"eV_higher": 0.12, "net_spin_moment_mu_B": 0, "new_bonds_angstrom": {"O95–Al199": 1.76, "O124–Al199": 1.77, "O128–Al200": 1.72, "O129–Al199": 1.73, "O139–Al200": 1.83, "O143–Al200": 1.81, "O166–Al199": 1.86, "O166–Al200": 1.76}}, {"eV_higher": 0.21, "net_spin_moment_mu_B": 0, "new_bonds_angstrom": {"O95–Al199": 1.97, "O95–Al200": 2.03, "O124–Al199": 1.83, "O128–Al200": 1.78, "O129–Al199": 1.76, "O139–Al200": 1.9, "O143–Al200": 1.84, "O166–Al199": 1.89, "O166–Al200": 1.82, "O178–Al199": 1.99}}, {"eV_higher": 0.25, "net_spin_moment_mu_B": 0, "new_bonds_angstrom": {"O95–Al199": 1.75, "O110–Al199": 1.91, "O124–Al199": 1.76, "O128–Al200": 1.75, "O129–Al199": 1.75, "O139–Al200": 1.86, "O143–Al200": 1.83, "O166–Al200": 1.71}}, {"eV_higher": 0.44, "net_spin_moment_mu_B": 0, "new_bonds_angstrom": {"Hf58–O159": 2.47, "O95–Al200": 1.93, "O128–Al200": 1.8, "O129–Al199": 1.74, "O139–Al200": 1.91, "O143–Al200": 1.87, "O166–Al199": 1.81, "O166–Al200": 1.82, "O178–Al199": 1.83, "O190–Al199": 1.76}, "broken_bonds_angstrom": {"Hf73–O141": 2.97}}, {"eV_higher": 0.5, "net_spin_moment_mu_B": 0, "new_bonds_angstrom": {"Hf58–O159": 2.37, "O95–Al200": 1.93, "O124–Al199": 1.9, "O128–Al200": 1.78, "O129–Al199": 1.78, "O139–Al200": 1.92, "O143–Al200": 1.86, "O166–Al199": 1.89, "O166–Al200": 1.81, "O178–Al199": 1.96, "O190–Al199": 1.88}, "broken_bonds_angstrom": {"Hf53–O155": 3.63, "Hf79–O120": 3.06}}]}}, "charges_tried_and_not_held_with_the_passivant": {"r²SCAN": {"−2": "an electron lay in the stack's own empty states, wholly or in part"}}, "run_times": ["r²SCAN relaxation in our DFT code, 9 runs (197 to 198 atoms): 98 to 1,259 s each on 16 vCPUs (AMD EPYC).", "search of the defect's forms with the learned potential PET-MAD, 4 runs (197 atoms): 145 to 865 s each on 16 vCPUs (AMD EPYC, Intel Xeon).", "r²SCAN single point with a search for lower states in our DFT code, 3 runs (197 to 198 atoms): 433 to 791 s each on 16 vCPUs (AMD EPYC).", "r²SCAN rough single points on the proposed forms in our DFT code, 11 runs (197 atoms): 27 to 216 s each on 16 vCPUs (AMD EPYC, AMD EPYC 9755, Intel Xeon 6975P-C).", "relaxations with a learned potential, and not DFT, 5 runs (197 atoms): 6 to 18 s each on one shared H100.", "HSE06 relaxation in our DFT code, 3 runs (197 to 198 atoms): 648 to 1,889 s each on 16 vCPUs (AMD EPYC).", "HSE06 single point with a search for lower states in our DFT code, 3 runs (197 to 198 atoms): 58 to 70 s each on one H200.", "HSE06 relaxation in our DFT code, 2 runs (197 atoms): 26 to 103 s each on one H200.", "HISS single point with a search for lower states in our DFT code, 2 runs (197 atoms): 81 to 287 s each on one H200.", "HISS single point with a search for lower states in our DFT code, 2 runs (197 to 198 atoms): 80 to 92 s each on one H100.", "TASK single point with a search for lower states in our DFT code, 3 runs (197 to 198 atoms): 451 to 1,059 s each on 16 vCPUs (AMD EPYC).", "r²SCAN relaxation in our DFT code, 12 runs (197 to 198 atoms): 14 to 25 s each on one H100.", "r²SCAN single point with a search for lower states in our DFT code, 2 runs (197 atoms): 25 s each on one H100.", "HSE06 relaxation in our DFT code, 2 runs (197 atoms): 22 to 27 s each on one H100.", "HSE06 single point with a search for lower states in our DFT code (197 atoms): 67 s on one H100."]}